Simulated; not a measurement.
{"material": "amorphous Al₀.₉P₀.₁O₁.₆ on GaN", "family": "amorphous insulators on GaN and silicon carbide", "design": {"channel": "GaN", "host": "Al", "guest": "P", "share": 0.1, "nitrogen": 0}, "what": "one periodic stack of amorphous Al₀.₉P₀.₁O₁.₆ and GaN(0001), with two interfaces", "formula": "Al45Ga120H18N120O89P5", "method": "Quenched from the melt with the learned potential PET-MAD, and partly relaxed in r²SCAN with the channel's inner planes held. The barriers use this stack's line-up, HSE06 edges for the channel, and dielectric-dependent PBE0 edges for the vibrating glass. The channel is two mirrored halves, whose backs are capped with hydrogen and face each other across a gap.", "check_against_measurements": {"summary": "Barriers for holes were compared with 18 photoemission values from three groups, mostly of simple oxides on GaN. A change of insulator within one group's values was 0.63 eV off, against 1.03 eV for predicting no change, but among the metal oxides alone it was hardly better than predicting no change. Barriers for electrons failed the same check (1.6 eV off, no better than no change), and oxynitrides, the interface's own dipole and the other properties are unchecked.", "properties": {"barrier for holes": {"bar": "missed, with an error in a change of 0.63 eV, where 0.5 was allowed and predicting no change gives 1.03", "least_change_taken_as_resolved": "0.65 eV"}}, "failed": {"barrier for electrons": "an error in a change of 1.63 eV, against a bar of 0.50 and 1.60 for predicting no change"}}, "known_limit": "Against 12 measured cases on GaN and SiC, ten of this method's conduction edges were within about 0.8 eV, as often high as low. MgO's was about 3 eV too low, and that of an oxide of Al and Ti 1.5 eV too high. So a change in the barrier for electrons between insulators was no better than predicting none.", "caveats": ["By our own rule, a cell is partly crystallised if its cations' strongest Bragg peak is over half a perfect crystal's. Glassy ones have 0.15 to 0.4 of it, and some lie between.", "The hybrid's gaps of these glasses can miss those of real films by about 2 eV either way. Silica's is 9.9 eV against a measured 8.9 (Afanas'ev and Stesmans, 2000), and MgO's barriers on GaN are 2.3 eV for holes and 0.1 for electrons, against a measured 1.2 and 2.8 (Supardan and colleagues, 2019)."], "against_photoemission": "This very pair wasn't compared. In the check's Al₂O₃ on GaN, the insulator's conduction edge over the channel's valence edge is 0.13 eV above the median of 3 series of measurements (whose values span 0.8 eV), and the barrier for holes is within 0.1 eV of the median of 2 series of measurements (whose values span 0.8 eV). This design may miss by another amount.", "quench_ps": 13.8, "partly_crystallised": false, "strongest_bragg_peak_of_the_cations": 0.167, "barriers_ev": {"electrons": 3.001, "holes": 1.426}, "r2scan_gap_at_one_k_point_ev": 1.748, "largest_force_left_ev_angstrom": 0.078, "structure_from_learned_potential": {"lattice_angstrom": [[9.567, 5.524, 0.0], [-9.567, 5.524, 0.0], [0.0, 0.0, 47.795]], "sites_fractional": [["Ga", 0.996, 0.4971, 0.5859], ["Ga", 0.1623, 0.8294, 0.5887], ["Ga", 0.999, 0.9951, 0.5873], ["Ga", 0.1622, 0.3317, 0.5881], ["Ga", 0.3291, 0.6628, 0.5861], ["Ga", 0.3324, 0.1711, 0.5866], ["Ga", 0.4981, 0.507, 0.5866], ["Ga", 0.6718, 0.8317, 0.5857], ["Ga", 0.4968, 0.9992, 0.5864], ["Ga", 0.6632, 0.3294, 0.5857], ["Ga", 0.8298, 0.6636, 0.5842], ["Ga", 0.8224, 0.1557, 0.5871], ["N", 0.1637, 0.6665, 0.5735], ["N", 0.3282, 0.9989, 0.5751], ["N", 0.1631, 0.1645, 0.5743], ["N", 0.3276, 0.4974, 0.5723], ["N", 0.5, 0.8318, 0.5748], ["N", 0.4993, 0.3372, 0.5741], ["N", 0.6654, 0.6638, 0.5715], ["N", 0.8366, 0.9991, 0.5729], ["N", 0.662, 0.1637, 0.5726], ["N", 0.8297, 0.496, 0.5726], ["N", 0.0001, 0.8297, 0.5731], ["N", 0.9909, 0.3264, 0.5749], ["Ga", 0.1664, 0.6672, 0.5327], ["Ga", 0.3322, 0.9997, 0.5332], ["Ga", 0.1658, 0.1665, 0.5331], ["Ga", 0.3325, 0.4994, 0.5324], ["Ga", 0.5002, 0.8329, 0.5331], ["Ga", 0.5002, 0.3345, 0.5329], ["Ga", 0.6661, 0.6659, 0.5317], ["Ga", 0.8344, 0.0001, 0.5325], ["Ga", 0.6668, 0.1666, 0.5323], ["Ga", 0.833, 0.4995, 0.5321], ["Ga", 0.0007, 0.8333, 0.5325], ["Ga", 0.999, 0.3321, 0.5333], ["N", 0.0, 0.5, 0.5193], ["N", 0.1667, 0.8333, 0.5193], ["N", 0.0, 0.0, 0.5193], ["N", 0.1667, 0.3333, 0.5193], ["N", 0.3333, 0.6667, 0.5193], ["N", 0.3333, 0.1667, 0.5193], ["N", 0.5, 0.5, 0.5193], ["N", 0.6667, 0.8333, 0.5193], ["N", 0.5, 0.0, 0.5193], ["N", 0.6667, 0.3333, 0.5193], ["N", 0.8333, 0.6667, 0.5193], ["N", 0.8333, 0.1667, 0.5193], ["Ga", 0.0, 0.5, 0.4784], ["Ga", 0.1667, 0.8333, 0.4784], ["Ga", 0.0, 0.0, 0.4784], ["Ga", 0.1667, 0.3333, 0.4784], ["Ga", 0.3333, 0.6667, 0.4784], ["Ga", 0.3333, 0.1667, 0.4784], ["Ga", 0.5, 0.5, 0.4784], ["Ga", 0.6667, 0.8333, 0.4784], ["Ga", 0.5, 0.0, 0.4784], ["Ga", 0.6667, 0.3333, 0.4784], ["Ga", 0.8333, 0.6667, 0.4784], ["Ga", 0.8333, 0.1667, 0.4784], ["N", 0.1667, 0.6667, 0.465], ["N", 0.3333, 1.0, 0.465], ["N", 0.1667, 0.1667, 0.465], ["N", 0.3333, 0.5, 0.465], ["N", 0.5, 0.8333, 0.465], ["N", 0.5, 0.3333, 0.465], ["N", 0.6667, 0.6667, 0.465], ["N", 0.8333, 1.0, 0.465], ["N", 0.6667, 0.1667, 0.465], ["N", 0.8333, 0.5, 0.465], ["N", 0.0, 0.8333, 0.465], ["N", 1.0, 0.3333, 0.465], ["Ga", 0.1667, 0.6667, 0.424], ["Ga", 0.3333, 1.0, 0.424], ["Ga", 0.1667, 0.1667, 0.424], ["Ga", 0.3333, 0.5, 0.424], ["Ga", 0.5, 0.8333, 0.424], ["Ga", 0.5, 0.3333, 0.424], ["Ga", 0.6667, 0.6667, 0.424], ["Ga", 0.8333, 1.0, 0.424], ["Ga", 0.6667, 0.1667, 0.424], ["Ga", 0.8333, 0.5, 0.424], ["Ga", 0.0, 0.8333, 0.424], ["Ga", 1.0, 0.3333, 0.424], ["N", 0.0, 0.5, 0.4106], ["N", 0.1667, 0.8333, 0.4106], ["N", 0.0, 0.0, 0.4106], ["N", 0.1667, 0.3333, 0.4106], ["N", 0.3333, 0.6667, 0.4106], ["N", 0.3333, 0.1667, 0.4106], ["N", 0.5, 0.5, 0.4106], ["N", 0.6667, 0.8333, 0.4106], ["N", 0.5, 0.0, 0.4106], ["N", 0.6667, 0.3333, 0.4106], ["N", 0.8333, 0.6667, 0.4106], ["N", 0.8333, 0.1667, 0.4106], ["Ga", 0.0, 0.5, 0.3697], ["Ga", 0.1667, 0.8333, 0.3697], ["Ga", 0.0, 0.0, 0.3697], ["Ga", 0.1667, 0.3333, 0.3697], ["Ga", 0.3333, 0.6667, 0.3697], ["Ga", 0.3333, 0.1667, 0.3697], ["Ga", 0.5, 0.5, 0.3697], ["Ga", 0.6667, 0.8333, 0.3697], ["Ga", 0.5, 0.0, 0.3697], ["Ga", 0.6667, 0.3333, 0.3697], ["Ga", 0.8333, 0.6667, 0.3697], ["Ga", 0.8333, 0.1667, 0.3697], ["N", 0.1667, 0.6667, 0.3563], ["N", 0.3333, 1.0, 0.3563], ["N", 0.1667, 0.1667, 0.3563], ["N", 0.3333, 0.5, 0.3563], ["N", 0.5, 0.8333, 0.3563], ["N", 0.5, 0.3333, 0.3563], ["N", 0.6667, 0.6667, 0.3563], ["N", 0.8333, 1.0, 0.3563], ["N", 0.6667, 0.1667, 0.3563], ["N", 0.8333, 0.5, 0.3563], ["N", 0.0, 0.8333, 0.3563], ["N", 1.0, 0.3333, 0.3563], ["H", 0.3333, 1.0, 0.3349], ["H", 0.1667, 0.1667, 0.3349], ["H", 0.3333, 0.5, 0.3349], ["H", 0.5, 0.8333, 0.3349], ["H", 0.6667, 0.6667, 0.3349], ["H", 0.6667, 0.1667, 0.3349], ["H", 0.8333, 0.5, 0.3349], ["H", 0.0, 0.8333, 0.3349], ["H", 1.0, 0.3333, 0.3349], ["Ga", 0.0076, 0.5016, 0.9989], ["Ga", 0.1695, 0.8361, 0.9993], ["Ga", 0.004, 0.0017, 0.0016], ["Ga", 0.1733, 0.3367, 0.0003], ["Ga", 0.3366, 0.6729, 0.0002], ["Ga", 0.3374, 0.1627, 0.9998], ["Ga", 0.505, 0.5002, 0.0014], ["Ga", 0.671, 0.8377, 0.0015], ["Ga", 0.5036, 0.0065, 0.0014], ["Ga", 0.6739, 0.339, 0.9981], ["Ga", 0.8367, 0.6667, 0.0001], ["Ga", 0.8426, 0.1715, 0.0007], ["N", 0.169, 0.6691, 0.013], ["N", 0.333, 0.9957, 0.0148], ["N", 0.1712, 0.1689, 0.013], ["N", 0.3395, 0.5061, 0.0129], ["N", 0.5036, 0.8351, 0.014], ["N", 0.5046, 0.3325, 0.0132], ["N", 0.6711, 0.6694, 0.0132], ["N", 0.8375, 0.0028, 0.0143], ["N", 0.6759, 0.1746, 0.0128], ["N", 0.8416, 0.5031, 0.0127], ["N", 0.0029, 0.8337, 0.0134], ["N", 0.0075, 0.3382, 0.0137], ["Ga", 0.1667, 0.6671, 0.054], ["Ga", 0.3327, 0.9989, 0.0548], ["Ga", 0.1677, 0.1672, 0.0542], ["Ga", 0.3341, 0.5012, 0.0542], ["Ga", 0.5001, 0.8335, 0.0546], ["Ga", 0.5008, 0.3324, 0.0541], ["Ga", 0.6675, 0.6672, 0.0545], ["Ga", 0.8339, 0.0006, 0.0549], ["Ga", 0.6682, 0.1684, 0.054], ["Ga", 0.8345, 0.5, 0.0538], ["Ga", 0.0007, 0.833, 0.0543], ["Ga", 0.001, 0.3344, 0.0544], ["N", 0.0, 0.5, 0.0677], ["N", 0.1667, 0.8333, 0.0677], ["N", 0.0, 0.0, 0.0677], ["N", 0.1667, 0.3333, 0.0677], ["N", 0.3333, 0.6667, 0.0677], ["N", 0.3333, 0.1667, 0.0677], ["N", 0.5, 0.5, 0.0677], ["N", 0.6667, 0.8333, 0.0677], ["N", 0.5, 0.0, 0.0677], ["N", 0.6667, 0.3333, 0.0677], ["N", 0.8333, 0.6667, 0.0677], ["N", 0.8333, 0.1667, 0.0677], ["Ga", 0.0, 0.5, 0.1087], ["Ga", 0.1667, 0.8333, 0.1087], ["Ga", 0.0, 0.0, 0.1087], ["Ga", 0.1667, 0.3333, 0.1087], ["Ga", 0.3333, 0.6667, 0.1087], ["Ga", 0.3333, 0.1667, 0.1087], ["Ga", 0.5, 0.5, 0.1087], ["Ga", 0.6667, 0.8333, 0.1087], ["Ga", 0.5, 0.0, 0.1087], ["Ga", 0.6667, 0.3333, 0.1087], ["Ga", 0.8333, 0.6667, 0.1087], ["Ga", 0.8333, 0.1667, 0.1087], ["N", 0.1667, 0.6667, 0.1221], ["N", 0.3333, 1.0, 0.1221], ["N", 0.1667, 0.1667, 0.1221], ["N", 0.3333, 0.5, 0.1221], ["N", 0.5, 0.8333, 0.1221], ["N", 0.5, 0.3333, 0.1221], ["N", 0.6667, 0.6667, 0.1221], ["N", 0.8333, 1.0, 0.1221], ["N", 0.6667, 0.1667, 0.1221], ["N", 0.8333, 0.5, 0.1221], ["N", 0.0, 0.8333, 0.1221], ["N", 1.0, 0.3333, 0.1221], ["Ga", 0.1667, 0.6667, 0.163], ["Ga", 0.3333, 1.0, 0.163], ["Ga", 0.1667, 0.1667, 0.163], ["Ga", 0.3333, 0.5, 0.163], ["Ga", 0.5, 0.8333, 0.163], ["Ga", 0.5, 0.3333, 0.163], ["Ga", 0.6667, 0.6667, 0.163], ["Ga", 0.8333, 1.0, 0.163], ["Ga", 0.6667, 0.1667, 0.163], ["Ga", 0.8333, 0.5, 0.163], ["Ga", 0.0, 0.8333, 0.163], ["Ga", 1.0, 0.3333, 0.163], ["N", 0.0, 0.5, 0.1764], ["N", 0.1667, 0.8333, 0.1764], ["N", 0.0, 0.0, 0.1764], ["N", 0.1667, 0.3333, 0.1764], ["N", 0.3333, 0.6667, 0.1764], ["N", 0.3333, 0.1667, 0.1764], ["N", 0.5, 0.5, 0.1764], ["N", 0.6667, 0.8333, 0.1764], ["N", 0.5, 0.0, 0.1764], ["N", 0.6667, 0.3333, 0.1764], ["N", 0.8333, 0.6667, 0.1764], ["N", 0.8333, 0.1667, 0.1764], ["Ga", 0.0, 0.5, 0.2174], ["Ga", 0.1667, 0.8333, 0.2174], ["Ga", 0.0, 0.0, 0.2174], ["Ga", 0.1667, 0.3333, 0.2174], ["Ga", 0.3333, 0.6667, 0.2174], ["Ga", 0.3333, 0.1667, 0.2174], ["Ga", 0.5, 0.5, 0.2174], ["Ga", 0.6667, 0.8333, 0.2174], ["Ga", 0.5, 0.0, 0.2174], ["Ga", 0.6667, 0.3333, 0.2174], ["Ga", 0.8333, 0.6667, 0.2174], ["Ga", 0.8333, 0.1667, 0.2174], ["N", 0.1667, 0.6667, 0.2308], ["N", 0.3333, 1.0, 0.2308], ["N", 0.1667, 0.1667, 0.2308], ["N", 0.3333, 0.5, 0.2308], ["N", 0.5, 0.8333, 0.2308], ["N", 0.5, 0.3333, 0.2308], ["N", 0.6667, 0.6667, 0.2308], ["N", 0.8333, 1.0, 0.2308], ["N", 0.6667, 0.1667, 0.2308], ["N", 0.8333, 0.5, 0.2308], ["N", 0.0, 0.8333, 0.2308], ["N", 1.0, 0.3333, 0.2308], ["H", 0.3333, 1.0, 0.2521], ["H", 0.1667, 0.1667, 0.2521], ["H", 0.3333, 0.5, 0.2521], ["H", 0.5, 0.8333, 0.2521], ["H", 0.6667, 0.6667, 0.2521], ["H", 0.6667, 0.1667, 0.2521], ["H", 0.8333, 0.5, 0.2521], ["H", 0.0, 0.8333, 0.2521], ["H", 1.0, 0.3333, 0.2521], ["O", 0.6107, 0.2893, 0.8589], ["Al", 0.0264, 0.4347, 0.7729], ["O", 0.0532, 0.5013, 0.9597], ["O", 0.7074, 0.7231, 0.6692], ["O", 0.9484, 0.8469, 0.9121], ["O", 0.3771, 0.5513, 0.9193], ["Al", 0.707, 0.326, 0.7583], ["Al", 0.7235, 0.4837, 0.7055], ["O", 0.8531, 0.3525, 0.7762], ["Al", 0.6632, 0.8407, 0.7423], ["O", 0.8869, 0.0949, 0.8089], ["O", 0.3827, 0.3281, 0.8725], ["O", 0.367, 0.176, 0.7548], ["O", 0.7582, 0.0772, 0.6229], ["O", 0.0946, 0.292, 0.91], ["O", 0.5111, 0.4926, 0.9623], ["O", 0.9893, 0.5274, 0.6245], ["O", 0.8282, 0.6493, 0.7164], ["O", 0.6527, 0.8935, 0.7773], ["O", 0.5798, 0.1502, 0.7657], ["O", 0.7939, 0.8876, 0.7192], ["O", 0.5252, 0.8652, 0.9142], ["O", 0.3459, 0.0152, 0.9052], ["Al", 0.336, 0.2481, 0.8389], ["O", 0.175, 0.3527, 0.6252], ["O", 0.3292, 0.3309, 0.6674], ["Al", 0.8437, 0.005, 0.9491], ["O", 0.356, 0.8096, 0.8238], ["Al", 0.8905, 0.1914, 0.895], ["Al", 0.1048, 0.9208, 0.649], ["O", 0.1428, 0.078, 0.8852], ["O", 0.66, 0.6476, 0.8134], ["O", 0.4193, 0.5974, 0.6688], ["O", 0.6617, 0.4348, 0.9121], ["O", 0.7169, 0.1332, 0.8805], ["O", 0.961, 0.1359, 0.8667], ["O", 0.5225, 0.8572, 0.7288], ["Al", 0.2257, 0.4204, 0.7467], ["O", 0.6676, 0.6735, 0.9176], ["O", 0.345, 0.2767, 0.9244], ["Al", 0.978, 0.8212, 0.9466], ["Al", 0.6691, 0.7216, 0.8477], ["O", 0.5441, 0.4707, 0.7124], ["Al", 0.9494, 0.9843, 0.8871], ["O", 0.6239, 0.8445, 0.8274], ["O", 0.8606, 0.0341, 0.9135], ["O", 0.7134, 0.3463, 0.723], ["Al", 0.8379, 0.8003, 0.6415], ["O", 0.4849, 0.5582, 0.6227], ["Al", 0.6452, 0.2736, 0.6593], ["O", 0.453, 0.3727, 0.8146], ["O", 0.669, 0.133, 0.6656], ["Al", 0.4003, 0.1439, 0.932], ["O", 0.4606, 0.9519, 0.864], ["Al", 0.9533, 0.4909, 0.8282], ["O", 0.3251, 0.112, 0.9643], ["Al", 0.4227, 0.0036, 0.8273], ["O", 0.275, 0.4649, 0.7117], ["Al", 0.5726, 0.7183, 0.6486], ["O", 0.0939, 0.5614, 0.8016], ["Al", 0.5771, 0.4029, 0.8778], ["O", 0.7007, 0.3872, 0.9605], ["P", 0.3784, 0.8238, 0.7381], ["O", 0.9972, 0.9488, 0.6247], ["Al", 0.1816, 0.5659, 0.7062], ["O", 0.6729, 0.8759, 0.9626], ["O", 0.8257, 0.8353, 0.8672], ["O", 0.5723, 0.1703, 0.9216], ["O", 0.369, 0.4189, 0.7621], ["O", 0.3384, 0.7208, 0.9611], ["Al", 0.8303, 0.7833, 0.6983], ["O", 0.1934, 0.3615, 0.9617], ["Al", 0.6685, 0.5404, 0.9423], ["Al", 0.5738, 0.7175, 0.7931], ["O", 0.9048, 0.3149, 0.8388], ["O", 0.3229, 0.0794, 0.844], ["O", 0.1422, 0.3674, 0.7798], ["Al", 0.2299, 0.2576, 0.8964], ["P", 0.6285, 0.0251, 0.6421], ["O", 0.8801, 0.3154, 0.92], ["Al", 0.169, 0.6712, 0.9451], ["O", 0.8267, 0.6693, 0.9605], ["O", 0.8285, 0.6522, 0.6234], ["Al", 0.241, 0.9943, 0.8765], ["O", 0.1024, 0.484, 0.739], ["Al", 0.5351, 0.0299, 0.8969], ["O", 0.9673, 0.961, 0.9632], ["Al", 0.309, 0.4032, 0.7987], ["P", 0.4208, 0.0858, 0.7647], ["Al", 0.0324, 0.3369, 0.9423], ["O", 0.6947, 0.343, 0.6241], ["O", 0.5171, 0.7075, 0.869], ["O", 0.1925, 0.2767, 0.8271], ["Al", 0.6504, 0.4818, 0.8085], ["O", 0.3679, 0.9577, 0.7421], ["P", 0.062, 0.6686, 0.8824], ["Al", 0.4793, 0.8173, 0.849], ["O", 0.7067, 0.8108, 0.6218], ["Al", 0.3168, 0.4994, 0.6385], ["O", 0.1162, 0.7902, 0.9598], ["O", 0.6187, 0.0899, 0.8219], ["O", 0.9615, 0.8314, 0.6707], ["Al", 0.2787, 0.6753, 0.7996], ["O", 0.2751, 0.7431, 0.7152], ["O", 0.2265, 0.0685, 0.6666], ["O", 0.9024, 0.1765, 0.9633], ["Al", 0.5438, 0.4908, 0.7498], ["O", 0.3855, 0.5955, 0.8039], ["O", 0.7597, 0.4489, 0.6707], ["Al", 0.5099, 0.8664, 0.9506], ["O", 0.3525, 0.2081, 0.6248], ["O", 0.0618, 0.5757, 0.8587], ["O", 0.1611, 0.8147, 0.6302], ["Al", 0.1507, 0.6487, 0.6412], ["Al", 0.5221, 0.6948, 0.9057], ["O", 0.1289, 0.8173, 0.8706], ["O", 0.5704, 0.88, 0.6542], ["O", 0.5161, 0.0107, 0.9642], ["Al", 0.7108, 0.0081, 0.8062], ["Al", 0.4121, 0.4707, 0.6919], ["O", 0.6665, 0.5777, 0.8667], ["O", 0.1464, 0.6659, 0.9083], ["Al", 0.7261, 0.3258, 0.9276], ["O", 0.3322, 0.7375, 0.7653], ["O", 0.8007, 0.4913, 0.822], ["O", 0.1284, 0.573, 0.6733], ["Al", 0.8305, 0.5078, 0.6371], ["O", 0.9111, 0.6167, 0.8914], ["O", 0.5094, 0.0274, 0.6248], ["O", 0.364, 0.0122, 0.7929], ["Al", 0.9983, 0.2095, 0.8329], ["P", 0.3457, 0.2081, 0.6566], ["O", 0.48, 0.2289, 0.6698], ["O", 0.6424, 0.4412, 0.7716], ["Al", 0.7159, 0.2207, 0.8485], ["Al", 0.3524, 0.4224, 0.9424], ["O", 0.5908, 0.6666, 0.7576], ["Al", 0.8042, 0.6987, 0.8916], ["O", 0.2906, 0.6417, 0.6246]]}, "structure_after_r2scan": {"lattice_angstrom": [[9.567, 5.524, 0.0], [-9.567, 5.524, 0.0], [0.0, 0.0, 47.795]], "sites_fractional": [["Ga", 0.9966, 0.4977, 0.5861], ["Ga", 0.1627, 0.8298, 0.589], ["Ga", 0.9996, 0.9954, 0.5873], ["Ga", 0.1632, 0.3324, 0.5883], ["Ga", 0.3294, 0.6629, 0.5865], ["Ga", 0.3336, 0.1721, 0.5868], ["Ga", 0.4987, 0.5075, 0.587], ["Ga", 0.6721, 0.8318, 0.586], ["Ga", 0.4977, 0.9999, 0.5866], ["Ga", 0.6643, 0.3301, 0.5862], ["Ga", 0.8306, 0.6642, 0.5847], ["Ga", 0.823, 0.1562, 0.5872], ["N", 0.1643, 0.6671, 0.5736], ["N", 0.3289, 0.9995, 0.5753], ["N", 0.1641, 0.165, 0.5744], ["N", 0.3287, 0.4982, 0.5724], ["N", 0.5004, 0.8321, 0.5749], ["N", 0.5006, 0.3378, 0.5742], ["N", 0.6663, 0.6644, 0.5717], ["N", 0.8369, 0.9995, 0.573], ["N", 0.6628, 0.1645, 0.5727], ["N", 0.8304, 0.4967, 0.5728], ["N", 0.0007, 0.8297, 0.5732], ["N", 0.9916, 0.3271, 0.575], ["Ga", 0.1664, 0.6673, 0.5328], ["Ga", 0.3321, 0.9996, 0.5334], ["Ga", 0.1659, 0.1667, 0.5333], ["Ga", 0.3327, 0.4996, 0.5325], ["Ga", 0.5001, 0.8328, 0.5332], ["Ga", 0.5005, 0.3348, 0.533], ["Ga", 0.6663, 0.6659, 0.5319], ["Ga", 0.8344, 0.0002, 0.5326], ["Ga", 0.6668, 0.1668, 0.5324], ["Ga", 0.833, 0.4996, 0.5323], ["Ga", 0.0007, 0.8331, 0.5327], ["Ga", 0.999, 0.3321, 0.5335], ["N", 0.0, 0.5, 0.5193], ["N", 0.1667, 0.8333, 0.5193], ["N", 0.0, 0.0, 0.5193], ["N", 0.1667, 0.3333, 0.5193], ["N", 0.3333, 0.6667, 0.5193], ["N", 0.3333, 0.1667, 0.5193], ["N", 0.5, 0.5, 0.5193], ["N", 0.6667, 0.8333, 0.5193], ["N", 0.5, 0.0, 0.5193], ["N", 0.6667, 0.3333, 0.5193], ["N", 0.8333, 0.6667, 0.5193], ["N", 0.8333, 0.1667, 0.5193], ["Ga", 0.0, 0.5, 0.4784], ["Ga", 0.1667, 0.8333, 0.4784], ["Ga", 0.0, 0.0, 0.4784], ["Ga", 0.1667, 0.3333, 0.4784], ["Ga", 0.3333, 0.6667, 0.4784], ["Ga", 0.3333, 0.1667, 0.4784], ["Ga", 0.5, 0.5, 0.4784], ["Ga", 0.6667, 0.8333, 0.4784], ["Ga", 0.5, 0.0, 0.4784], ["Ga", 0.6667, 0.3333, 0.4784], ["Ga", 0.8333, 0.6667, 0.4784], ["Ga", 0.8333, 0.1667, 0.4784], ["N", 0.1667, 0.6667, 0.465], ["N", 0.3333, 1.0, 0.465], ["N", 0.1667, 0.1667, 0.465], ["N", 0.3333, 0.5, 0.465], ["N", 0.5, 0.8333, 0.465], ["N", 0.5, 0.3333, 0.465], ["N", 0.6667, 0.6667, 0.465], ["N", 0.8333, 1.0, 0.465], ["N", 0.6667, 0.1667, 0.465], ["N", 0.8333, 0.5, 0.465], ["N", 0.0, 0.8333, 0.465], ["N", 1.0, 0.3333, 0.465], ["Ga", 0.1667, 0.6667, 0.424], ["Ga", 0.3333, 1.0, 0.424], ["Ga", 0.1667, 0.1667, 0.424], ["Ga", 0.3333, 0.5, 0.424], ["Ga", 0.5, 0.8333, 0.424], ["Ga", 0.5, 0.3333, 0.424], ["Ga", 0.6667, 0.6667, 0.424], ["Ga", 0.8333, 1.0, 0.424], ["Ga", 0.6667, 0.1667, 0.424], ["Ga", 0.8333, 0.5, 0.424], ["Ga", 0.0, 0.8333, 0.424], ["Ga", 1.0, 0.3333, 0.424], ["N", 0.0, 0.5, 0.4106], ["N", 0.1667, 0.8333, 0.4106], ["N", 0.0, 0.0, 0.4106], ["N", 0.1667, 0.3333, 0.4106], ["N", 0.3333, 0.6667, 0.4106], ["N", 0.3333, 0.1667, 0.4106], ["N", 0.5, 0.5, 0.4106], ["N", 0.6667, 0.8333, 0.4106], ["N", 0.5, 0.0, 0.4106], ["N", 0.6667, 0.3333, 0.4106], ["N", 0.8333, 0.6667, 0.4106], ["N", 0.8333, 0.1667, 0.4106], ["Ga", 0.0, 0.5, 0.3697], ["Ga", 0.1667, 0.8333, 0.3697], ["Ga", 0.0, 0.0, 0.3697], ["Ga", 0.1667, 0.3333, 0.3697], ["Ga", 0.3333, 0.6667, 0.3697], ["Ga", 0.3333, 0.1667, 0.3697], ["Ga", 0.5, 0.5, 0.3697], ["Ga", 0.6667, 0.8333, 0.3697], ["Ga", 0.5, 0.0, 0.3697], ["Ga", 0.6667, 0.3333, 0.3697], ["Ga", 0.8333, 0.6667, 0.3697], ["Ga", 0.8333, 0.1667, 0.3697], ["N", 0.1667, 0.6667, 0.3563], ["N", 0.3333, 1.0, 0.3563], ["N", 0.1667, 0.1667, 0.3563], ["N", 0.3333, 0.5, 0.3563], ["N", 0.5, 0.8333, 0.3563], ["N", 0.5, 0.3333, 0.3563], ["N", 0.6667, 0.6667, 0.3563], ["N", 0.8333, 1.0, 0.3563], ["N", 0.6667, 0.1667, 0.3563], ["N", 0.8333, 0.5, 0.3563], ["N", 0.0, 0.8333, 0.3563], ["N", 1.0, 0.3333, 0.3563], ["H", 0.3333, 1.0, 0.3349], ["H", 0.1667, 0.1667, 0.3349], ["H", 0.3333, 0.5, 0.3349], ["H", 0.5, 0.8333, 0.3349], ["H", 0.6667, 0.6667, 0.3349], ["H", 0.6667, 0.1667, 0.3349], ["H", 0.8333, 0.5, 0.3349], ["H", 0.0, 0.8333, 0.3349], ["H", 1.0, 0.3333, 0.3349], ["Ga", 0.0048, 0.5009, 0.9989], ["Ga", 0.167, 0.8363, 0.9988], ["Ga", 0.0012, 0.001, 0.0013], ["Ga", 0.1698, 0.3361, 0.0004], ["Ga", 0.3331, 0.6724, 0.0003], ["Ga", 0.334, 0.1615, 0.9997], ["Ga", 0.5014, 0.4992, 0.0013], ["Ga", 0.6678, 0.8368, 0.0015], ["Ga", 0.5012, 0.0059, 0.0015], ["Ga", 0.6709, 0.3382, 0.9982], ["Ga", 0.8337, 0.6657, 0.9999], ["Ga", 0.8399, 0.1708, 0.0009], ["N", 0.1661, 0.6691, 0.013], ["N", 0.3308, 0.9953, 0.0149], ["N", 0.1683, 0.1684, 0.0131], ["N", 0.3366, 0.5057, 0.013], ["N", 0.5008, 0.8343, 0.0142], ["N", 0.5015, 0.3317, 0.0132], ["N", 0.6683, 0.6685, 0.0132], ["N", 0.835, 0.002, 0.0144], ["N", 0.6736, 0.174, 0.0129], ["N", 0.8391, 0.5027, 0.0127], ["N", 0.0005, 0.8332, 0.0133], ["N", 0.0047, 0.3378, 0.0139], ["Ga", 0.1662, 0.6672, 0.0539], ["Ga", 0.3323, 0.9987, 0.0547], ["Ga", 0.1673, 0.167, 0.0541], ["Ga", 0.3338, 0.5012, 0.0542], ["Ga", 0.4997, 0.8333, 0.0546], ["Ga", 0.5003, 0.3322, 0.054], ["Ga", 0.6672, 0.6671, 0.0543], ["Ga", 0.8336, 0.0005, 0.0548], ["Ga", 0.6679, 0.1684, 0.054], ["Ga", 0.8343, 0.5001, 0.0538], ["Ga", 0.0005, 0.833, 0.0542], ["Ga", 0.0007, 0.3344, 0.0544], ["N", 0.0, 0.5, 0.0677], ["N", 0.1667, 0.8333, 0.0677], ["N", 0.0, 0.0, 0.0677], ["N", 0.1667, 0.3333, 0.0677], ["N", 0.3333, 0.6667, 0.0677], ["N", 0.3333, 0.1667, 0.0677], ["N", 0.5, 0.5, 0.0677], ["N", 0.6667, 0.8333, 0.0677], ["N", 0.5, 0.0, 0.0677], ["N", 0.6667, 0.3333, 0.0677], ["N", 0.8333, 0.6667, 0.0677], ["N", 0.8333, 0.1667, 0.0677], ["Ga", 0.0, 0.5, 0.1087], ["Ga", 0.1667, 0.8333, 0.1087], ["Ga", 0.0, 0.0, 0.1087], ["Ga", 0.1667, 0.3333, 0.1087], ["Ga", 0.3333, 0.6667, 0.1087], ["Ga", 0.3333, 0.1667, 0.1087], ["Ga", 0.5, 0.5, 0.1087], ["Ga", 0.6667, 0.8333, 0.1087], ["Ga", 0.5, 0.0, 0.1087], ["Ga", 0.6667, 0.3333, 0.1087], ["Ga", 0.8333, 0.6667, 0.1087], ["Ga", 0.8333, 0.1667, 0.1087], ["N", 0.1667, 0.6667, 0.1221], ["N", 0.3333, 1.0, 0.1221], ["N", 0.1667, 0.1667, 0.1221], ["N", 0.3333, 0.5, 0.1221], ["N", 0.5, 0.8333, 0.1221], ["N", 0.5, 0.3333, 0.1221], ["N", 0.6667, 0.6667, 0.1221], ["N", 0.8333, 1.0, 0.1221], ["N", 0.6667, 0.1667, 0.1221], ["N", 0.8333, 0.5, 0.1221], ["N", 0.0, 0.8333, 0.1221], ["N", 1.0, 0.3333, 0.1221], ["Ga", 0.1667, 0.6667, 0.163], ["Ga", 0.3333, 1.0, 0.163], ["Ga", 0.1667, 0.1667, 0.163], ["Ga", 0.3333, 0.5, 0.163], ["Ga", 0.5, 0.8333, 0.163], ["Ga", 0.5, 0.3333, 0.163], ["Ga", 0.6667, 0.6667, 0.163], ["Ga", 0.8333, 1.0, 0.163], ["Ga", 0.6667, 0.1667, 0.163], ["Ga", 0.8333, 0.5, 0.163], ["Ga", 0.0, 0.8333, 0.163], ["Ga", 1.0, 0.3333, 0.163], ["N", 0.0, 0.5, 0.1764], ["N", 0.1667, 0.8333, 0.1764], ["N", 0.0, 0.0, 0.1764], ["N", 0.1667, 0.3333, 0.1764], ["N", 0.3333, 0.6667, 0.1764], ["N", 0.3333, 0.1667, 0.1764], ["N", 0.5, 0.5, 0.1764], ["N", 0.6667, 0.8333, 0.1764], ["N", 0.5, 0.0, 0.1764], ["N", 0.6667, 0.3333, 0.1764], ["N", 0.8333, 0.6667, 0.1764], ["N", 0.8333, 0.1667, 0.1764], ["Ga", 0.0, 0.5, 0.2174], ["Ga", 0.1667, 0.8333, 0.2174], ["Ga", 0.0, 0.0, 0.2174], ["Ga", 0.1667, 0.3333, 0.2174], ["Ga", 0.3333, 0.6667, 0.2174], ["Ga", 0.3333, 0.1667, 0.2174], ["Ga", 0.5, 0.5, 0.2174], ["Ga", 0.6667, 0.8333, 0.2174], ["Ga", 0.5, 0.0, 0.2174], ["Ga", 0.6667, 0.3333, 0.2174], ["Ga", 0.8333, 0.6667, 0.2174], ["Ga", 0.8333, 0.1667, 0.2174], ["N", 0.1667, 0.6667, 0.2308], ["N", 0.3333, 1.0, 0.2308], ["N", 0.1667, 0.1667, 0.2308], ["N", 0.3333, 0.5, 0.2308], ["N", 0.5, 0.8333, 0.2308], ["N", 0.5, 0.3333, 0.2308], ["N", 0.6667, 0.6667, 0.2308], ["N", 0.8333, 1.0, 0.2308], ["N", 0.6667, 0.1667, 0.2308], ["N", 0.8333, 0.5, 0.2308], ["N", 0.0, 0.8333, 0.2308], ["N", 1.0, 0.3333, 0.2308], ["H", 0.3333, 1.0, 0.2521], ["H", 0.1667, 0.1667, 0.2521], ["H", 0.3333, 0.5, 0.2521], ["H", 0.5, 0.8333, 0.2521], ["H", 0.6667, 0.6667, 0.2521], ["H", 0.6667, 0.1667, 0.2521], ["H", 0.8333, 0.5, 0.2521], ["H", 0.0, 0.8333, 0.2521], ["H", 1.0, 0.3333, 0.2521], ["O", 0.5977, 0.2844, 0.8595], ["Al", 0.0161, 0.4312, 0.773], ["O", 0.0462, 0.499, 0.9598], ["O", 0.7077, 0.7247, 0.6697], ["O", 0.9372, 0.8432, 0.9121], ["O", 0.3675, 0.5504, 0.9199], ["Al", 0.6971, 0.3241, 0.7585], ["Al", 0.7205, 0.4869, 0.7062], ["O", 0.8431, 0.3504, 0.7762], ["Al", 0.652, 0.8355, 0.7431], ["O", 0.8754, 0.091, 0.8092], ["O", 0.3709, 0.3241, 0.8731], ["O", 0.3589, 0.1736, 0.7544], ["O", 0.7598, 0.081, 0.6232], ["O", 0.0854, 0.2894, 0.9104], ["O", 0.5025, 0.4899, 0.9624], ["O", 0.9899, 0.5291, 0.6246], ["O", 0.8315, 0.6518, 0.7163], ["O", 0.6417, 0.8906, 0.7777], ["O", 0.5713, 0.1486, 0.7661], ["O", 0.7863, 0.8846, 0.7204], ["O", 0.5165, 0.8632, 0.9144], ["O", 0.332, 0.0101, 0.9058], ["Al", 0.3237, 0.2444, 0.8394], ["O", 0.176, 0.3547, 0.6252], ["O", 0.3324, 0.3377, 0.6672], ["Al", 0.8365, 0.0025, 0.9492], ["O", 0.3446, 0.8067, 0.8241], ["Al", 0.878, 0.1872, 0.8952], ["Al", 0.1048, 0.9229, 0.6493], ["O", 0.1308, 0.0736, 0.8857], ["O", 0.6476, 0.6435, 0.8139], ["O", 0.4194, 0.6005, 0.6692], ["O", 0.6494, 0.4311, 0.9125], ["O", 0.7051, 0.1298, 0.8809], ["O", 0.9491, 0.1321, 0.867], ["O", 0.5088, 0.8473, 0.729], ["Al", 0.2143, 0.4137, 0.7469], ["O", 0.657, 0.6708, 0.9178], ["O", 0.3334, 0.2728, 0.925], ["Al", 0.9701, 0.8182, 0.9464], ["Al", 0.6564, 0.7173, 0.8481], ["O", 0.5417, 0.4747, 0.7131], ["Al", 0.9379, 0.9807, 0.8872], ["O", 0.6117, 0.8407, 0.8277], ["O", 0.8497, 0.0305, 0.9137], ["O", 0.7037, 0.3455, 0.7231], ["Al", 0.8384, 0.8022, 0.6421], ["O", 0.4857, 0.5599, 0.623], ["Al", 0.6471, 0.2773, 0.6602], ["O", 0.4412, 0.369, 0.8151], ["O", 0.67, 0.1358, 0.6659], ["Al", 0.3881, 0.14, 0.9322], ["O", 0.4479, 0.9481, 0.8646], ["Al", 0.9416, 0.4866, 0.8284], ["O", 0.3124, 0.1045, 0.9645], ["Al", 0.4109, 0.0006, 0.8276], ["O", 0.2706, 0.4655, 0.7122], ["Al", 0.5733, 0.7209, 0.6492], ["O", 0.0823, 0.5573, 0.8019], ["Al", 0.5652, 0.399, 0.8781], ["O", 0.6931, 0.3845, 0.9608], ["P", 0.3667, 0.8195, 0.7387], ["O", 0.9982, 0.9495, 0.6246], ["Al", 0.1732, 0.5623, 0.7068], ["O", 0.6661, 0.8742, 0.9628], ["O", 0.814, 0.8315, 0.8673], ["O", 0.5602, 0.1669, 0.9218], ["O", 0.3575, 0.4135, 0.7625], ["O", 0.3314, 0.7198, 0.9614], ["Al", 0.8291, 0.7859, 0.6993], ["O", 0.1856, 0.3599, 0.9621], ["Al", 0.6594, 0.5392, 0.9422], ["Al", 0.5624, 0.7148, 0.7937], ["O", 0.8926, 0.3109, 0.8392], ["O", 0.3098, 0.0751, 0.8444], ["O", 0.1316, 0.3642, 0.7801], ["Al", 0.218, 0.2526, 0.8968], ["P", 0.6298, 0.0282, 0.6423], ["O", 0.8685, 0.3106, 0.9205], ["Al", 0.1618, 0.6684, 0.9449], ["O", 0.8189, 0.6667, 0.9605], ["O", 0.8302, 0.6541, 0.6239], ["Al", 0.2288, 0.9895, 0.8769], ["O", 0.0912, 0.4764, 0.7389], ["Al", 0.5242, 0.0272, 0.8971], ["O", 0.96, 0.9581, 0.9632], ["Al", 0.2976, 0.3996, 0.7992], ["P", 0.4123, 0.0842, 0.7649], ["Al", 0.0231, 0.3338, 0.9424], ["O", 0.6968, 0.3449, 0.6247], ["O", 0.5046, 0.7036, 0.8693], ["O", 0.1807, 0.273, 0.8275], ["Al", 0.6388, 0.478, 0.8091], ["O", 0.3614, 0.9561, 0.7425], ["P", 0.0502, 0.6642, 0.8826], ["Al", 0.4671, 0.8141, 0.8494], ["O", 0.7077, 0.8123, 0.6222], ["Al", 0.318, 0.499, 0.6391], ["O", 0.1082, 0.7868, 0.9597], ["O", 0.6069, 0.0857, 0.8225], ["O", 0.9622, 0.8389, 0.6714], ["Al", 0.2668, 0.6713, 0.8001], ["O", 0.2611, 0.7392, 0.716], ["O", 0.2266, 0.0747, 0.6657], ["O", 0.8961, 0.174, 0.9636], ["Al", 0.5321, 0.4866, 0.7507], ["O", 0.3739, 0.5918, 0.8043], ["O", 0.7596, 0.4526, 0.6712], ["Al", 0.5028, 0.8646, 0.9507], ["O", 0.3578, 0.2184, 0.6246], ["O", 0.0499, 0.5717, 0.859], ["O", 0.1604, 0.8152, 0.6305], ["Al", 0.1513, 0.6489, 0.6417], ["Al", 0.5117, 0.6922, 0.9059], ["O", 0.1156, 0.8129, 0.8709], ["O", 0.5729, 0.8835, 0.6544], ["O", 0.5099, 0.0087, 0.9645], ["Al", 0.6994, 0.0046, 0.8066], ["Al", 0.4098, 0.4747, 0.6928], ["O", 0.6539, 0.5736, 0.8672], ["O", 0.1355, 0.6616, 0.9084], ["Al", 0.7147, 0.3222, 0.9278], ["O", 0.3204, 0.7354, 0.7661], ["O", 0.7887, 0.4871, 0.8227], ["O", 0.1244, 0.571, 0.6735], ["Al", 0.8319, 0.5098, 0.6378], ["O", 0.8992, 0.6116, 0.8918], ["O", 0.5103, 0.0286, 0.6249], ["O", 0.3548, 0.0119, 0.7932], ["Al", 0.9863, 0.2054, 0.8332], ["P", 0.3479, 0.2141, 0.6564], ["O", 0.4803, 0.2317, 0.6697], ["O", 0.632, 0.4381, 0.7722], ["Al", 0.7039, 0.2173, 0.8489], ["Al", 0.3433, 0.4205, 0.9426], ["O", 0.5803, 0.6624, 0.7583], ["Al", 0.7932, 0.6951, 0.8917], ["O", 0.2905, 0.6416, 0.6248]]}, "definitions": "The barrier for holes is the channel's valence edge less the insulator's, and that for electrons is the insulator's conduction edge less the channel's. By our own rule, the glass's valence edge passes over one filled level for every 20 anions, which in oxides usually puts it 0.2 to 0.7 eV under the highest, and with nitrogen can put it further. Its conduction edge passes over up to as many empty levels that are spread over fewer than ten atoms.", "run_times": ["r²SCAN and HSE06 on the channel's crystal (4 atoms): 11 s on 16 vCPUs (Intel Xeon).", "melt, quench and vibrations of the glass with PET-MAD, 6 runs (125 atoms): 2,635 to 2,903 s each on 4 vCPUs (AMD EPYC).", "r²SCAN relaxation of the glass in the DFT code, 6 runs (125 atoms): 137 to 441 s each on 16 vCPUs (AMD EPYC, Intel Xeon).", "levels of the glass in the DFT code, once with HSE06 and twice with dielectric-dependent PBE0, 6 runs (125 atoms): 183 to 365 s each on 16 vCPUs (AMD EPYC, Intel Xeon).", "melt and quench of the insulator on the channel with PET-MAD, 10 runs (307 atoms): 667 to 1,964 s each on 16 vCPUs (AMD EPYC, Intel Xeon).", "r²SCAN relaxation of the stack in the DFT code, 10 runs (397 atoms): 313 to 901 s each on 16 vCPUs (AMD EPYC, Intel Xeon)."]}